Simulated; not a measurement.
{"formula": "In2GeS4", "space_group": "C2/m", "property": "phonon spectrum", "method": {"name": "harmonic phonons by finite displacements in r²SCAN", "program": "Our DFT code for the forces and phonopy 4.13 for the interpolation, with our own scripts for the force constants and sums", "known_error": "In our tests of r²SCAN, 11 of 136 crystals with a measured structure had an imaginary mode, and in 7 crystals whose lowest mode was at 20i to 73i cm⁻¹, VASP's lay within 9 cm⁻¹ of it."}, "notes": ["The force constants are from frozen waves at 6 distinct wavevectors, on a superlattice that is at least 7 Å across.", "The LO–TO splitting is from Born charges and ε∞ found by perturbation theory in our DFT code with r²SCAN.", "The optical frequencies at Γ are without the shift of the longitudinal modes.", "The zone's boundary is listed only where a wave doubles the cell.", "The dispersion's lines are in the reciprocal axes of the conventional cell, and run from Γ up to the wave that doubles the primitive cell. A point with * is interpolated, which is least sure for the lowest branches, and can make a real mode imaginary. At ζ = 0 the longitudinal modes have their shift for that direction. On a superlattice under 10 Å across, a low mode with * can be off by half or more, as one was in our test of HfVGe.", "A negative frequency is an imaginary one.", "Wavevectors q are in the reciprocal axes of the conventional cell."], "caution": "Some of these results are doubtful; see the notes after them.", "values": {"has_imaginary_modes": true, "most_imaginary_frequency_cm-1": -82, "most_imaginary_at": "q = (0, 0, 1/2)", "highest_frequency_cm-1": 318, "optical_frequencies_at_gamma_cm-1": [-79, -65, 69, 69, 80, 84, 149, 156, 165, 198, 211, 231, 233, 237, 256, 279, 285, 306], "highest_longitudinal_frequency_at_gamma_cm-1": 309, "frequencies_at_zone_boundary_cm-1": {"q = (0, 0, 1/2)": [-82, -57, 42, 43, 61, 63, 72, 97, 123, 123, 166, 189, 203, 215, 219, 231, 254, 265, 285, 290, 316], "q = (1/2, 1/2, 0)": [-59, 42, 60, 67, 83, 101, 107, 125, 125, 154, 167, 194, 211, 219, 227, 236, 263, 277, 279, 296, 299], "q = (1/2, 1/2, 1/2)": [-54, 40, 65, 72, 81, 85, 86, 128, 141, 154, 164, 169, 176, 234, 237, 247, 258, 263, 287, 298, 303], "q = (1, 0, 1/2)": [-39, 14, 57, 60, 72, 92, 95, 118, 140, 151, 171, 174, 193, 226, 232, 236, 253, 268, 282, 289, 309], "q = (1, 0, 0)": [21, 22, 33, 56, 67, 76, 82, 138, 153, 168, 170, 176, 182, 193, 231, 250, 254, 260, 268, 303, 313]}, "dispersion_cm-1": {"(ζ, 0, 0)": {"ζ = 0": [-65, 0, 0, 0, 56, 69, 69, 84, 145, 156, 165, 192, 198, 211, 231, 233, 251, 256, 285, 304, 306], "ζ = 1/4*": [-52, 16, 18, 28, 56, 68, 75, 84, 140, 160, 167, 190, 197, 211, 231, 231, 254, 256, 283, 303, 308], "ζ = 1/2*": [-27, 28, 31, 50, 58, 67, 82, 99, 138, 161, 173, 186, 192, 205, 231, 234, 255, 257, 280, 303, 311], "ζ = 3/4*": [10, 26, 35, 55, 67, 72, 80, 132, 139, 165, 176, 182, 183, 197, 231, 244, 255, 259, 274, 303, 312], "ζ = 1": [21, 22, 33, 56, 67, 76, 82, 138, 153, 168, 170, 176, 182, 193, 231, 250, 254, 260, 268, 303, 313]}, "(0, ζ, 0)": {"ζ = 0": [-79, 0, 0, 0, 50, 69, 80, 84, 149, 156, 165, 165, 198, 211, 233, 237, 256, 279, 285, 291, 306], "ζ = 1/4*": [-29, 45, 63, 68, 80, 87, 90, 109, 135, 136, 174, 190, 202, 220, 221, 224, 266, 280, 282, 286, 295], "ζ = 1/2*": [30, 46, 57, 68, 85, 100, 110, 122, 129, 142, 158, 192, 212, 218, 228, 236, 265, 277, 279, 297, 301], "ζ = 3/4*": [34, 43, 59, 72, 83, 94, 105, 111, 138, 146, 167, 184, 202, 209, 237, 243, 254, 273, 276, 297, 302], "ζ = 1": [21, 22, 33, 56, 67, 76, 82, 138, 153, 168, 170, 176, 182, 193, 231, 250, 254, 260, 268, 303, 313]}, "(0, 0, ζ)": {"ζ = 0": [-65, -56, 0, 0, 0, 69, 69, 84, 107, 149, 156, 165, 198, 231, 233, 235, 256, 276, 285, 306, 308], "ζ = 1/8*": [-64, -59, 11, 14, 33, 68, 69, 81, 107, 149, 155, 170, 199, 229, 231, 234, 256, 274, 283, 301, 314], "ζ = 1/4*": [-69, -61, 24, 28, 66, 67, 71, 74, 105, 149, 155, 179, 200, 222, 230, 231, 255, 269, 282, 297, 317], "ζ = 3/8*": [-78, -58, 37, 38, 64, 65, 72, 96, 102, 140, 162, 187, 202, 216, 223, 231, 254, 266, 283, 293, 317], "ζ = 1/2": [-82, -57, 42, 43, 61, 63, 72, 97, 123, 123, 166, 189, 203, 215, 219, 231, 254, 265, 285, 290, 316]}}, "density_of_states": {"bin_width_cm-1": 20, "percent_of_modes": [1, 3, 7, 10, 8, 4, 6, 6, 7, 5, 3, 9, 6, 7, 9, 4], "percent_imaginary": 2.7}, "mean_frequency_cm-1": null, "zero_point_energy_meV_per_atom": null, "vibrational_entropy_J_per_K_mol_atoms": null, "isochoric_heat_capacity_J_per_K_mol_atoms": null}, "structure": {"cell": {"a": 13.735, "b": 3.85, "c": 6.51, "beta": 114.57}, "sites": [["In", "4i", 0.2741, 0, 0.2865], ["Ge", "2a", 0, 0, 0], ["S", "4i", 0.1263, 0, 0.4474], ["S", "4i", 0.3612, 0, 0.007]], "relaxed_in": "r²SCAN", "starting_structure": "a calculated one from the Alexandria database"}, "ground_state": {"method": "r²SCAN", "program": "our DFT code", "energy_above_hull_meV_per_atom": 80, "magnetic_order": "none"}, "notes_on_the_results": {"notes": ["There are imaginary modes at 5 of the 6 wavevectors that were calculated. The lowest calculated mode is 82i cm⁻¹ at q = (0, 0, 1/2). It has 73% of its kinetic energy on S and 24% on Ge. S moves furthest. So the crystal would distort at 0 K, unless zero-point motion prevents it. Heat can make such a structure stable, which harmonic phonons can't show.", "The sums over the modes don't count as values, since they need every mode to be real. With every imaginary mode, which is 2.7% of all, taken as a real one of the same size, the sums over the zone give a mean frequency of 165 cm⁻¹, a zero-point energy of 30.7 meV per atom, and at 298 K an entropy of 36.5 and a heat capacity of 23.4 J/(K·mol of atoms).", "The remaining notes are on the crystal's structure and ground state.", "Another structure of this formula, one built by analogy with a form of PbIn₂S₄, in space group Pnma, lies 38 meV per atom below the crystal.", "At its size, the gap in r²SCAN is typically 20 to 40% too narrow, by our tests, and can be under half the real one."]}, "run_times": {"this_property": ["Our DFT code, r²SCAN single point (7 atoms, 384 k-points): 26 s on 4 vCPUs (AMD EPYC).", "Our DFT code, r²SCAN single point, 64 runs: from 8 s (7 atoms, 384 k-points) to 24 s (14 atoms, 192 k-points) on 16 vCPUs (AMD EPYC), summing to 18 min.", "Our DFT code, r²SCAN DFPT permittivity and Born charges with their ground state (7 atoms, 144 k-points, 576-point k-mesh for the density and further k-points of its own for the field's response): 55 s on 16 vCPUs (AMD EPYC).", "phonopy, phonon spectrum and thermal properties from given force constants (7 atoms): 2 s on 4 vCPUs (Intel Xeon).", "phonopy, phonon density of states from given force constants (7 atoms): 2 s on 4 vCPUs (Intel Xeon).", "phonopy, phonon dispersion from given force constants (7 atoms): 1 s on 4 vCPUs (Intel Xeon).", "Together these used 5.1 vCPU-hours."]}}